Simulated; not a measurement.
{"formula": "FeAl2S4", "space_group": "I-4", "property": "electric field gradients and quadrupole couplings", "method": {"name": "r²SCAN", "program": "dft", "known_error": "In our tests on 74 crystals, none a known magnet or with a U, 83 quadrupole couplings lay typically 10% from the measured ones, but small ones can be far off, and in four salts with nearly degenerate d orbitals Fe's Mössbauer splittings were mostly 1.6 to 3 times too large."}, "notes": ["The gradients are for atoms at rest. Vzz is the tensor's principal value of largest size. A coupling is the size of eQVzz/h, for the isotope's tabulated quadrupole moment Q (Stone, IAEA, INDC(NDS)-0833, 2021). A site's number counts its element's sites in the structure's order.", "The remaining notes are on the crystal's structure and ground state.", "r²SCAN can choose the wrong magnetic order, or give one to a crystal that really has none."], "caution": "Some of these results are doubtful; see the notes after them.", "structure": {"cell": {"a": 5.392, "c": 10.174}, "sites": [["Fe", "2a", 0, 0, 0], ["Al", "2b", 0, 0, 0.5], ["Al", "2c", 0, 0.5, 0.25], ["S", "8g", 0.2403, 0.2463, 0.3724]], "relaxed_in": "r²SCAN", "starting_structure": "a calculated one from the Alexandria database"}, "values": {"sites": {"Fe": {"Vzz_1e21_V_per_m2": -14.9, "asymmetry": 0.45}, "Al1": {"Vzz_1e21_V_per_m2": 0.173, "asymmetry": 0.16, "Vzz_axis": "along c", "isotope": "27Al", "quadrupole_coupling_size_MHz": 0.615, "highest_NQR_line_MHz": 0.184}, "Al2": {"Vzz_1e21_V_per_m2": 0.075, "asymmetry": 0.82, "Vzz_axis": "at right angles to c", "isotope": "27Al", "quadrupole_coupling_size_MHz": 0.267, "highest_NQR_line_MHz": 0.073}, "S": {"Vzz_1e21_V_per_m2": -6.76, "asymmetry": 0.45, "isotope": "33S", "quadrupole_coupling_size_MHz": 11.3, "highest_NQR_line_MHz": 5.86}}}, "ground_state": {"method": "r²SCAN", "program": "dft", "energy_above_hull_meV_per_atom": 0, "magnetic_order": "antiferromagnetic"}, "notes_on_the_results": {"notes": ["By Löwdin's projections, Al1's p orbital along the axis of Vzz holds 0.52 electrons, and the two across it 0.54 each on average; Al2's p orbital along the axis of Vzz holds 0.53 electrons, and the two across it 0.54 each on average. These counts move charge from anions to cations, so they compare only between sites with like neighbours, and to about 0.03 electron. In our tests an imbalance of under 0.2 electron followed the gradient poorly.", "The gradients are those of the magnetic state, whose order, uneven filling of the orbitals or slight distortion can give a site a gradient or an asymmetry that the structure's symmetry forbids. Where it makes a site's atoms differ, the largest is given. Vzz runs from −6.76 to −6.55 at S. An NQR line leaves out the hyperfine field of that order, which would split it.", "Where the asymmetry is near 1, Vzz's sign and axis say little.", "The remaining notes are on the crystal's structure and ground state.", "Without a U, the gap in r²SCAN of a compound with moments on an open d shell can be several times too narrow."]}, "run_times": {"this_property": ["r²SCAN single point with electric field gradients (14 atoms, 128 k-points, spin-polarised): 5.2 min on 16 vCPUs (Intel Xeon).", "r²SCAN single point (14 atoms, 128 k-points, spin-polarised): 3.3 min on 16 vCPUs (Intel Xeon).", "Together these used 2.3 vCPU-hours."]}}